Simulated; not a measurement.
{"material": "amorphous Ta₅₂Zr₄₈ oxide", "family": "amorphous high-κ oxides", "design": {"base": "Ta", "second": "Zr", "second_percent": 48, "third": null, "third_percent": 0, "fourth": null, "fourth_percent": 0, "nitrogen": 0}, "nominal_atomic_percent": {"O": 69.33, "Ta": 15.95, "Zr": 14.72}, "method": "One cell of this glass, which learned potentials quenched from the melt and DFT then relaxed. One cell's values scatter about the glass's. Springs kept the hot anions from pairing. So fast a quench leaves more disorder than a real glass has, and the composition may really crystallise or unmix. VASP then calculated the cells in r²SCAN+rVV10 at one k-point, without spin. A cell counts as relaxed if no force is over 0.15 eV/Å. A learned potential proposes how the ions follow a strain or a field, and directions in which it slides are pinned. That can leave one cell's modulus a fifth too high. The moduli are Voigt's averages, an upper bound. Neighbours are counted within 1.32 times the cation's usual distance to its three nearest anions, and their means are over the cations. The mean bond length averages each kind of bond's median. The formation energy is from the elements' crystals and molecules, whose runs had their own cutoff and k-meshes, with no correction. The electrons' responses are plain r²SCAN's. The spectrum is of independent electrons on a finer mesh, with the empty bands raised by HSE06's shift. Tauc's line is fitted where α is 30,000 to 200,000 per cm, and no gap is given where it ends well below the cells' lowest transitions. The index is at 633 nm, from ε∞ in a finite field, with that spectrum's dispersion.", "check_against_measurements": {"summary": "Against measurements on dense films and bulk glasses of oxides and oxynitrides, this method's mean error, and its root-mean-square error in a change, were: density 1% low and 5% (45 cases); Young's modulus 18% low and 21% (29 cases); index 1% high and 3% (34 cases); dielectric constant κ 3% low and 37% (76 cases); Tauc gap 13% low and 23% (31 cases, and 1 with no value). Over amorphous materials of all sorts, they were 1% high and 2% for 50 bond lengths, and 1% high and 13% for 53 coordination numbers. No formation energy or thermal conductivity was compared.", "properties": {"density": {"bar": "met", "least_change_taken_as_resolved": "12%"}, "Young's modulus": {"bar": "missed, with an error in a change of 21% (23% among films), against a bar of 11% and 64% for predicting no change", "least_change_taken_as_resolved": "26%"}, "refractive index": {"bar": "missed, with an error in a change of 4.1% among films, against a bar of 3.5% and 19% for predicting no change", "least_change_taken_as_resolved": "7%"}, "dielectric constant κ": {"bar": "missed, with an error in a change of 37% (45% among films), against a bar of 15% and 90% for predicting no change", "least_change_taken_as_resolved": "57%"}, "Tauc gap": {"bar": "missed, with an error in a change of 23%, against a bar of 9% and 39% for predicting no change", "least_change_taken_as_resolved": "26%"}, "mean bond length": {"bar": "missed, with an error in a change of 2.7% among films, against a bar of 2% and 22% for predicting no change", "least_change_taken_as_resolved": "4%"}, "mean coordination number": {"bar": "missed, with an error in a change of 13% (15% among films), against a bar of 10% and 69% for predicting no change", "least_change_taken_as_resolved": "17%"}}}, "known_limit": "In the comparison with measurements, five of nine films with much La or Zr had a calculated κ of 1.6 to 1.8 times the measured one, though two of LaLuO₃ had a third too little. So a rise in κ that comes from adding either may not be real.", "atoms_in_the_cell": {"O": 70, "Ta": 16, "Zr": 15}, "density_g_per_cm3": 6.666, "youngs_modulus_gpa": 94.545, "mean_coordination": 6.0, "mean_bond_length_angstrom": 2.05, "formation_energy_ev_per_atom": -3.316, "static_dielectric_constant": 18.89, "refractive_index": 2.122, "tauc_gap_ev": 4.992, "bulk_modulus_gpa": 86.12, "shear_modulus_gpa": 35.894, "electronic_dielectric_constant": 4.338, "hse06_gap_between_levels_at_gamma_ev": 4.877, "failures": [], "structure_from_the_learned_potential": {"cubic_cell_side_angstrom": 11.08, "positions_angstrom": {"O": [[9.024, 10.842, 4.173], [7.574, 9.155, 10.309], [9.539, 7.109, 8.777], [2.72, 1.826, 7.149], [0.462, 7.332, 6.738], [10.288, 8.084, 11.07], [7.784, 3.479, 0.904], [5.428, 0.823, 8.288], [3.476, 8.732, 2.649], [3.808, 5.396, 8.077], [8.804, 4.506, 9.622], [0.531, 8.966, 4.349], [0.229, 10.212, 10.175], [6.019, 1.203, 5.264], [5.278, 6.989, 4.444], [1.076, 5.358, 8.861], [11.07, 3.518, 7.18], [1.091, 2.658, 4.84], [10.194, 9.483, 6.939], [7.971, 7.032, 0.794], [3.828, 2.13, 4.816], [5.019, 2.024, 0.725], [0.512, 0.446, 3.185], [5.437, 6.458, 1.605], [9.719, 5.536, 6.577], [9.969, 2.042, 11.01], [8.153, 3.077, 5.002], [1.541, 3.09, 2.272], [5.264, 9.399, 9.559], [8.942, 10.76, 9.018], [2.69, 9.836, 10.618], [5.597, 6.885, 6.911], [1.924, 7.005, 0.716], [3.232, 10.34, 5.382], [9.367, 8.472, 2.629], [6.18, 4.034, 3.345], [2.808, 10.458, 8.102], [9.742, 2.801, 2.803], [1.888, 5.07, 5.854], [4.014, 3.386, 2.628], [9.815, 10.915, 1.456], [2.553, 7.581, 4.945], [7.14, 1.201, 10.296], [0.669, 0.077, 6.206], [5.549, 9.825, 6.819], [0.214, 1.138, 8.403], [7.197, 1.68, 3.162], [7.922, 0.152, 6.724], [8.065, 7.632, 5.27], [4.323, 7.184, 10.022], [1.517, 1.303, 0.395], [1.818, 7.845, 9.399], [3.003, 5.745, 3.01], [6.119, 9.461, 4.304], [7.581, 8.593, 7.485], [6.954, 6.442, 9.698], [8.705, 2.287, 8.362], [4.225, 4.712, 4.97], [0.883, 9.131, 1.856], [7.129, 4.52, 7.204], [5.923, 9.335, 1.391], [10.059, 5.606, 0.623], [3.052, 4.336, 11.015], [5.865, 3.616, 9.528], [0.101, 6.431, 3.016], [9.75, 1.62, 6.062], [4.586, 0.522, 2.777], [3.202, 8.091, 7.282], [3.395, 1.768, 9.868], [8.486, 5.386, 3.108]], "Ta": [[10.469, 10.009, 3.171], [8.054, 3.542, 2.739], [0.993, 1.928, 6.524], [5.243, 2.131, 3.549], [9.86, 0.168, 7.413], [9.525, 6.63, 2.16], [8.469, 2.667, 10.24], [8.021, 1.125, 5.013], [6.414, 8.285, 5.855], [4.933, 5.627, 3.177], [5.335, 1.915, 9.943], [4.954, 9.747, 2.875], [1.113, 8.612, 0.024], [0.538, 5.451, 7.103], [3.497, 8.873, 9.011], [8.897, 6.269, 10.295]], "Zr": [[8.875, 3.643, 6.851], [2.668, 5.923, 9.983], [1.809, 7.533, 3.023], [5.859, 5.369, 8.391], [1.724, 9.185, 6.053], [6.102, 7.837, 0.005], [9.377, 7.648, 6.845], [3.042, 2.649, 0.848], [9.361, 9.911, 10.859], [4.288, 0.538, 6.439], [2.515, 3.787, 4.065], [1.764, 0.479, 9.615], [3.716, 6.307, 6.103], [0.032, 1.735, 1.778], [6.857, 10.257, 8.508]]}}, "structure_relaxed_by_dft": {"cubic_cell_side_angstrom": 11.028, "positions_angstrom": {"O": [[9.003, 10.799, 4.161], [7.582, 9.046, 10.236], [9.523, 7.045, 8.658], [2.708, 1.843, 7.123], [0.489, 7.29, 6.707], [10.204, 8.062, 10.94], [7.76, 3.502, 0.913], [5.463, 0.825, 8.266], [3.442, 8.63, 2.589], [3.769, 5.344, 8.065], [8.83, 4.526, 9.57], [0.505, 8.922, 4.345], [0.223, 10.195, 10.147], [5.959, 1.201, 5.198], [5.24, 6.975, 4.418], [1.026, 5.313, 8.89], [10.988, 3.5, 7.188], [1.011, 2.683, 4.809], [10.212, 9.427, 6.937], [7.913, 6.989, 0.821], [3.771, 2.123, 4.737], [5.072, 2.039, 0.83], [0.588, 0.445, 3.14], [5.395, 6.412, 1.587], [9.675, 5.506, 6.48], [9.951, 2.09, 10.946], [8.084, 3.075, 4.952], [1.551, 3.111, 2.244], [5.254, 9.378, 9.555], [8.9, 10.717, 8.965], [2.679, 9.788, 10.565], [5.589, 6.803, 6.884], [1.865, 6.941, 0.701], [3.215, 10.291, 5.333], [9.327, 8.476, 2.563], [6.145, 3.985, 3.349], [2.781, 10.412, 8.044], [9.721, 2.808, 2.836], [1.871, 5.026, 5.872], [4.002, 3.449, 2.61], [9.766, 10.934, 1.468], [2.519, 7.536, 4.934], [7.182, 1.133, 10.351], [0.646, 0.102, 6.127], [5.498, 9.753, 6.8], [0.21, 1.136, 8.355], [7.158, 1.648, 3.112], [7.888, 0.109, 6.663], [8.037, 7.616, 5.168], [4.303, 7.145, 9.962], [1.519, 1.32, 0.384], [1.813, 7.819, 9.335], [2.958, 5.721, 3.003], [6.075, 9.445, 4.282], [7.554, 8.521, 7.417], [6.933, 6.407, 9.651], [8.629, 2.269, 8.326], [4.201, 4.698, 4.952], [0.856, 9.077, 1.834], [7.056, 4.47, 7.17], [5.907, 9.318, 1.372], [10.012, 5.617, 0.647], [3.15, 4.296, 10.938], [5.998, 3.534, 9.54], [0.059, 6.381, 3.077], [9.677, 1.646, 6.029], [4.457, 0.481, 2.735], [3.213, 8.055, 7.245], [3.467, 1.69, 9.884], [8.395, 5.386, 3.15]], "Ta": [[10.445, 9.991, 3.147], [8.023, 3.539, 2.759], [0.973, 1.939, 6.489], [5.197, 2.097, 3.451], [9.814, 0.171, 7.357], [9.445, 6.61, 2.184], [8.434, 2.713, 10.196], [7.955, 1.119, 4.968], [6.373, 8.221, 5.797], [4.889, 5.568, 3.163], [5.408, 1.847, 9.974], [4.896, 9.68, 2.848], [1.086, 8.571, 11.027], [0.514, 5.417, 7.111], [3.509, 8.833, 8.971], [8.879, 6.314, 10.237]], "Zr": [[8.81, 3.629, 6.814], [2.624, 5.884, 9.969], [1.766, 7.478, 3.023], [5.809, 5.312, 8.384], [1.7, 9.14, 6.046], [6.067, 7.778, 0.032], [9.351, 7.615, 6.743], [3.067, 2.63, 0.856], [9.286, 9.934, 10.814], [4.261, 0.534, 6.403], [2.475, 3.777, 4.059], [1.764, 0.492, 9.572], [3.686, 6.271, 6.098], [0.037, 1.758, 1.767], [6.841, 10.173, 8.45]]}}, "run_times": ["melt and quench on the learned potential PET-MAD-S 1.6 (with VASP's single points, to correct its pressure), 5 runs (101 atoms): 7,690 to 8,690 s each on 4 vCPUs (AMD EPYC).", "r²SCAN+rVV10 relaxation in VASP, 6 runs (98 to 101 atoms): 321 to 1,819 s each on 16 vCPUs (AMD EPYC, Intel Xeon).", "r²SCAN response to a field in VASP, 4 runs (98 to 101 atoms): 997 to 5,003 s each on 16 vCPUs (AMD EPYC, Intel Xeon).", "r²SCAN+rVV10 force constants in VASP, 4 runs (98 to 101 atoms): 647 to 770 s each on 16 vCPUs (AMD EPYC).", "r²SCAN+rVV10 elastic constants in VASP, 6 runs (98 to 101 atoms): 708 to 1,692 s each on 16 vCPUs (AMD EPYC, Intel Xeon).", "HSE06 levels in VASP, 4 runs (98 to 101 atoms): 183 to 299 s each on 16 vCPUs (AMD EPYC, Intel Xeon).", "r²SCAN optical spectrum in VASP, 4 runs (98 to 101 atoms): 492 to 1,170 s each on 16 vCPUs (AMD EPYC).", "melt and quench on the learned potential PET-MAD-S 1.6 (98 atoms): 4,471 s on 4 vCPUs (Intel Xeon)."]}